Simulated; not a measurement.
{"formula": "AgGaGe2O6", "space_group": "C2/c", "property": "spin–orbit splittings at the band edges", "method": {"name": "r²SCAN with spin–orbit coupling", "program": "dft", "known_error": "In our tests on 11 semiconductors with no atom heavier than tellurium, r²SCAN's split-off energies were typically 5% under the measured ones (in Carrier and Wei, arXiv:cond-mat/0403409), while its gaps are usually too narrow, and its spin splittings have had only one test against measurement (Sakano et al., arXiv:1205.3005)."}, "notes": ["The bands, and so the gap, were made self-consistent with spin–orbit coupling, with no atom moved.", "The crystal has an inversion, which with time reversal keeps every level twofold, so no band's spins are split.", "Coordinates of k are in the reciprocal axes of the conventional cell.", "The remaining notes are on the crystal's structure and ground state.", "r²SCAN puts Cu's and Ag's filled d levels too high, so such a compound's gap is typically 0.8 to 1.5 eV too narrow, and can close."], "structure": {"cell": {"a": 10.01, "b": 10.891, "c": 5.489, "beta": 111.08}, "sites": [["Ag", "4e", 0, 0.0958, 0.25], ["Ga", "4e", 0, 0.7822, 0.25], ["Ge", "8f", 0.1889, 0.4179, 0.19], ["O", "8f", 0.0979, 0.2841, 0.065], ["O", "8f", 0.1254, 0.106, 0.6899], ["O", "8f", 0.1461, 0.461, 0.4626]], "relaxed_in": "r²SCAN", "starting_structure": "a calculated one from the Alexandria database"}, "values": {"r²SCAN_gap_without_the_coupling_eV": 1.47, "r²SCAN_gap_with_the_coupling_eV": 1.43, "valence_top_at": "zone-boundary point k = (0, 1, 0)", "conduction_bottom_at": "Γ", "valence_spin_splitting_meV": 0, "valence_spin_splitting_coefficient_α_eV_Å": 0, "conduction_spin_splitting_meV": 0, "conduction_spin_splitting_coefficient_α_eV_Å": 0}, "ground_state": {"method": "r²SCAN", "program": "dft", "energy_above_hull_meV_per_atom": 89, "magnetic_order": "none"}, "notes_on_the_results": {"notes": ["Without the coupling, neither edge is a threefold level that lies clear of the other bands, so no split-off energy is given."]}, "run_times": {"this_property": ["r²SCAN+SOC single point with band energies (20 atoms, 36 k-points, with a search for the band edges over many further k-points): 26 s on 16 vCPUs (AMD EPYC)."]}}